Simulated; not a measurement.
{"formula": "V14MoIr", "space_group": "P4/mmm", "property": "magnetic moments under pressure", "method": {"name": "r²SCAN, from cells of slightly less and more volume with the shape and atoms relaxed, at 0 K", "program": "dft", "known_error": "In our tests of r²SCAN on three strongly magnetic metals, the net moment's fall with pressure was within 12% of the measured one in two of them, but three times too small in YFe₂, and in 29 crystals whose d ln m/d ln V was 1 or more, another meta-GGA found no magnetic order in half, and typically differed by a factor of two in the rest."}, "notes": ["The values leave out spin–orbit coupling.", "The remaining notes are on the crystal's structure and ground state.", "r²SCAN can give a metal moments that are too large, or that the real one lacks, and can choose the wrong order."], "values": {"log_moment_slope_with_log_volume": 15.2, "hydrostatic_bulk_modulus_GPa": 202}, "structure": {"cell": {"a": 5.98, "c": 5.988}, "sites": [["V", "1a", 0, 0, 0], ["V", "1c", 0.5, 0.5, 0], ["V", "2e", 0, 0.5, 0.5], ["V", "2f", 0, 0.5, 0], ["V", "8r", 0.2499, 0.2499, 0.2477], ["Mo", "1b", 0, 0, 0.5], ["Ir", "1d", 0.5, 0.5, 0.5]], "relaxed_in": "r²SCAN", "starting_structure": "a guess, made by putting other elements into another crystal's structure, and relaxing or resizing it with learned potentials"}, "ground_state": {"method": "r²SCAN", "program": "dft", "energy_above_hull_meV_per_atom": 11, "magnetic_order": "ferromagnetic"}, "notes_on_the_results": {"notes": ["With 2% less and more volume (steps of 0.02 in ln V), and the shape and atoms relaxed, in the same magnetic order, the pressure changes by +4.25 and −3.84 GPa, which is a bulk modulus of 202 GPa. Each 1% of volume changes a by 0.33% and c by 0.33%.", "The integral of the spin density's size, which is 0.15 μB per atom, changes by −27.80% when squeezed and by +33.04% when stretched, so d ln m/d ln V is 15.21. The net moment changes by −0.412 and +0.433 μB per formula unit."]}, "run_times": {"this_property": ["r²SCAN relaxation in a fixed cell, 6 runs (16 atoms, 432 k-points, spin-polarised): from 31 s (2 steps) to 1.9 min (3 steps) on 16 vCPUs, summing to 5.0 min."]}}